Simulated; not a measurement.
{"formula": "Ba2Ag5Ge3", "space_group": "P-4m2", "property": "relaxed structure and formation energy", "method": {"name": "r²SCAN", "program": "dft", "known_error": "On alloys and other crystals with few anions or none in our tests, it missed measured formation enthalpies by 0.05 eV per atom and volumes by 1.5% on average. Its competing phases and elements may have used any of our builds. Put on one zero, their energies agreed within 0.13 meV per atom in nine of ten, but about one magnetic run in fifty ended in another state."}, "notes": ["A learned potential took the relaxation's first steps, and DFT finished it. No distortion of lower symmetry was looked for, except any that an order of spins or orbitals brings, so the crystal may be unstable against one.", "The hull is built from a list of measured and predicted phases of these elements, in the same method. Most of those were relaxed by a learned potential and then loosely by DFT, which in a few left the potential's cell as it was.", "In our tests the cohesive energies of 22 transition metals missed by 0.4 eV per atom on average, and a compound carries its elements' errors in proportion.", "The states at the Fermi level are averaged over about 0.1 eV.", "A label such as Ag1 counts that element's sites, in the structure's order.", "The formation energy is relative to bcc Ba, fcc Ag and diamond Ge.", "Our list of phases has no other structure of this formula, so none was compared."], "values": {"formation_energy_eV_per_atom": -0.246, "energy_above_hull_meV_per_atom": 126, "cohesive_energy_eV_per_atom": 3.25, "band_gap_eV": 0.0, "states_at_fermi_level_per_eV_per_atom": 0.35, "unenhanced_sommerfeld_coefficient_mJ_per_K2_per_mol_of_atoms": 0.83, "density_g_per_cm3": 7.14, "volume_Å3_per_atom": 24.0, "magnetic_order": "none", "dimensions_of_bonding": 3, "is_polar": false, "nearest_neighbours_Å": {"Ag–Ge": 2.6, "Ge–Ge": 2.71, "Ag–Ag": 2.77, "Ba–Ag": 3.5}, "neighbours": {"Ba": "10 Ag (2 at 3.50, 4 at 3.60 and 4 at 3.64 Å) and 6 Ge (2 at 3.50 and 4 at 3.59 Å) [1 more Ge at 3.89 Å]", "Ag1 and Ag2": "8 Ag (4 at 2.77 and 4 at 3.35 Å) and 4 Ba at 3.64 Å [distorted cuboctahedron]", "Ag3": "4 Ge at 2.71 Å and 4 Ba at 3.50 Å [4 more Ge at 3.35 Å]", "Ag4": "1 Ge at 2.60 Å, 4 Ag at 2.77 Å and 4 Ba at 3.60 Å", "Ge1": "4 Ge at 2.71 Å, 4 Ag at 3.35 Å and 4 Ba at 3.50 Å", "Ge2": "3 Ag (1 at 2.60 and 2 at 2.71 Å), 2 Ge at 2.71 Å and 4 Ba at 3.59 Å [1 more Ba at 3.89 Å]"}, "lowest_mixture_of_other_formulas": [{"formula": "Ba2AgGe3", "space_group": "Fddd", "share_of_atoms": 0.6, "formation_energy_eV_per_atom": -0.621, "structure_is_by_analogy": true}, {"formula": "Ag", "share_of_atoms": 0.4}], "energy_above_that_mixture_meV_per_atom": 126}, "structure": {"cell": {"a": 4.742, "c": 10.673}, "sites": [["Ba", "2g", 0, 0.5, 0.2582], ["Ag", "1a", 0, 0, 0], ["Ag", "1b", 0.5, 0.5, 0], ["Ag", "1c", 0.5, 0.5, 0.5], ["Ag", "2g", 0, 0.5, 0.8657], ["Ge", "1d", 0, 0, 0.5], ["Ge", "2g", 0, 0.5, 0.6223]], "relaxed_in": "r²SCAN", "before_relaxation": {"source": "a calculated one from the Alexandria database", "space_group": "P-4m2", "cell": {"a": 4.76, "c": 10.902}, "sites": [["Ba", "2g", 0, 0.5, 0.2567], ["Ag", "1a", 0, 0, 0], ["Ag", "1b", 0.5, 0.5, 0], ["Ag", "1c", 0.5, 0.5, 0.5], ["Ag", "2g", 0, 0.5, 0.8629], ["Ge", "1d", 0, 0, 0.5], ["Ge", "2g", 0, 0.5, 0.6238]]}}, "notes_on_the_results": {"notes": ["No lower state came from starting with parallel spins."]}, "run_times": {"relaxation_and_ground_state": ["The learned potential PET-MAD, first guess at the structure, which DFT may not use (10 atoms): 13 s on 4 vCPUs (Intel Xeon).", "r²SCAN single point, 5 runs (10 atoms): from 17 s (128 k-points, light settings) to 40 s (384 k-points) on 4 vCPUs (Intel Xeon), summing to 2.6 min.", "r²SCAN relaxation (10 atoms, 192 k-points, 5 steps): 10 s on 16 vCPUs (AMD EPYC).", "r²SCAN single point with band energies (10 atoms, 196 k-points, bands at 111 k-points): 12 s on 16 vCPUs (AMD EPYC).", "Together these used 17 vCPU-minutes."]}}